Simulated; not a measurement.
{"formula": "Zr5TiZn4", "space_group": "P4/mmm", "property": "orbital make-up of the electronic states", "method": {"name": "r²SCAN, with Löwdin's projections of the states", "program": "our DFT code", "known_error": "In our tests on 61 crystals, our DFT code and VASP agreed within 0.05 eV on a centre and 1 point on a share nine times in ten, but another choice of orbitals often changes a share by 10 to 60% of itself, and typically moves a centre by 0.1 eV, or by 0.3 for an early metal's d and 0.7 for a metal's p."}, "notes": ["Our DFT code projects the states on free atoms' orbitals, made orthogonal by Löwdin's method, and our own script averages over energy, so counts and shares are approximate.", "A shell's centre is the mean energy of the middle 80% of its filled states, over all its element's atoms, and its marks are the means around their 10% and 90% points. Its count includes its share of the bonds, so a formally empty shell has one too.", "In our tests against measurement (in arXiv:1505.05245 and arXiv:2007.11150), r²SCAN put the d states of Zn and Cd 1.6 to 3.2 eV too high.", "Energies are from the Fermi level, and states are counted down to −17 eV. A shell may have gaps between its marks, so its centre is a mean and needn't be a level. Weight in a distant band can pull a mark far out, and the centre too.", "Densities of states are of both spins, and are converged to about 5%, except beside narrow peaks and in dips. Those at the Fermi level are averaged over about 0.1 eV, so beside a steep edge they take in its tail.", "The rest of the states lies in shells that aren't named, such as most elements' outer s, or in no orbital, as between the atoms. Most metals' empty p shells aren't projected on, so their neighbours' counts and shares take in part of that weight."], "caution": "The crystal's structure or ground state is in some doubt; see the notes after the results.", "values": {"filled_shells": {"Zr 4d": {"electrons_per_atom": 3.4, "centre_eV": -1.52, "lower_mark_eV": -4.5, "upper_mark_eV": -0.3}, "Ti 3d": {"electrons_per_atom": 2.9, "centre_eV": -0.94, "lower_mark_eV": -2.1, "upper_mark_eV": -0.2}, "Zn 3d": {"electrons_per_atom": 9.9, "centre_eV": -7.19, "lower_mark_eV": -7.4, "upper_mark_eV": -7.0}}, "states_at_the_fermi_level_per_eV_per_atom": 0.56, "mean_states_per_eV_per_atom_in_ranges_from_the_fermi_level": {"−1.5 to 0 eV": 0.96, "−0.3 to 0 eV": 0.85, "0 to 0.3 eV": 0.35, "0 to 1.5 eV": 0.69}, "shares_at_the_fermi_level_percent": {"Zr 4d": 60, "Ti 3d": 15, "Zn 3d": 1, "the rest": 24}, "states_at_the_fermi_level_per_eV_per_atom_of_its_element": {"Zr 4d": 0.68, "Ti 3d": 0.86, "Zn 3d": 0.01}}, "structure": {"cell": {"a": 3.341, "c": 16.922}, "sites": [["Zr", "1a", 0, 0, 0], ["Zr", "2g", 0, 0, 0.1957], ["Zr", "2g", 0, 0, 0.3936], ["Ti", "1d", 0.5, 0.5, 0.5], ["Zn", "2h", 0.5, 0.5, 0.0976], ["Zn", "2h", 0.5, 0.5, 0.2948]], "relaxed_in": "r²SCAN", "starting_structure": "a calculated one from the Alexandria database"}, "ground_state": {"method": "r²SCAN", "program": "our DFT code", "energy_above_hull_meV_per_atom": 12, "magnetic_order": "antiferromagnetic"}, "notes_on_the_results": {"notes": ["Within 1.5 eV of the Fermi level the density of states, per eV and atom and averaged over about 0.1 eV, is highest (1.36) at −0.55 eV. It stays above half of that from −0.97 to −0.03 eV. Within 1.5 eV of the Fermi level it is lowest (0.28) at +0.25 eV.", "The remaining notes are on the crystal's structure and ground state.", "Only some starts reach its moments, and DFT often gives such a metal moments that the real one lacks, so this one's may not be real."]}, "run_times": {"this_property": ["Our DFT code, r²SCAN single point with density of states (20 atoms, 192 k-points, 784-point k-mesh for the density of states, spin-polarised): 65 s on 16 vCPUs (AMD EPYC)."]}}